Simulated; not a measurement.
{"formula": "Ag3NbO4", "space_group": "C2/c", "property": "effective masses", "method": {"name": "r²SCAN without spin–orbit coupling or phonons, as the bare bands' conductivity masses, averaged over each edge's carriers at 300 K", "program": "The DFT code and BoltzTraP2 26.3.1", "known_error": "In our tests against HSE06 with spin–orbit coupling, r²SCAN's mean masses were 8% off for the electrons of 12 semiconductors and 13% off for the holes of nine, which were mostly too light."}, "notes": ["A carrier's mass is the harmonic mean over directions.", "The distance to the next band is the least at one k-point, among the states within 0.1 eV of the edge.", "Coordinates of k are in the reciprocal axes of the conventional cell.", "The remaining notes are on the crystal's structure and ground state.", "r²SCAN puts Cu's and Ag's filled d levels too high, so such a compound's gap is typically 0.8 to 1.5 eV too narrow, and can close."], "structure": {"cell": {"a": 10.09, "b": 5.09, "c": 10.668, "beta": 115.73}, "sites": [["Ag", "4a", 0, 0, 0], ["Ag", "8f", 0.2307, 0.4532, 0.0878], ["Nb", "4e", 0, 0.5197, 0.25], ["O", "8f", 0.0869, 0.309, 0.4088], ["O", "8f", 0.1386, 0.2702, 0.7286]], "relaxed_in": "r²SCAN", "starting_structure": "a calculated one from the Open Quantum Materials Database"}, "values": {"electron_mass_mₑ": 1.8, "electron_masses_by_direction_mₑ": {"at 3° from [101]": 1.1, "along [10−1]": 2.4, "along b": 3.0}, "electron_density_of_states_mass_mₑ": 2.5, "effective_density_of_conduction_states_at_300_K_per_cm3": 1e+20, "conduction_bottom_at": "Γ", "distance_to_the_next_conduction_band_eV": 0.7, "hole_mass_mₑ": 1.9, "hole_masses_by_direction_mₑ": {"at 13° from the normal to the ab plane": 1.0, "at 13° from a": 2.0, "along b": 8.9}, "hole_density_of_states_mass_mₑ": 3.6, "effective_density_of_valence_states_at_300_K_per_cm3": 1.7e+20, "valence_top_at": "zone-boundary point k = (1, 0, 0)", "distance_to_the_next_valence_band_eV": 0.13}, "ground_state": {"method": "r²SCAN", "program": "dft", "energy_above_hull_meV_per_atom": 54, "magnetic_order": "none"}, "run_times": {"this_property": ["r²SCAN single point with band energies, 6 runs (16 atoms, 50 k-points): from 7 s (bands at 42 k-points) to 19 s (bands at 320 k-points) on 16 vCPUs (AMD EPYC), summing to 84 s.", "r²SCAN single point with band energies (16 atoms, 50 k-points, bands at 1 k-point): 10 s on 4 vCPUs (AMD EPYC).", "BoltzTraP2, band interpolation and Boltzmann transport (16 atoms, 4 bands, 628 irreducible k-points): 29 s on 4 vCPUs (AMD EPYC).", "Together these used 25 vCPU-minutes."]}}